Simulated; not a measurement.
{"formula": "Nb", "space_group": "Im-3m", "property": "relaxed structure and ground state", "method": {"name": "revPBE", "program": "dft", "in_general": "The crystal is relaxed with density functional theory in a plane-wave PAW code, using revPBE, a GGA functional, with spin. DFT starts from a learned potential's guess (PET-MAD or PET-OMat) where that lies near the starting structure, and from the starting structure too where the guess goes far. A few collinear magnetic orders are tried wherever a moment survives, and the relaxation keeps the starting symmetry unless such an order lowers it. All this is at 0 K, for perfectly ordered crystals, without zero-point energy, spin–orbit coupling, a Hubbard U or long-range dispersion forces."}, "structure": {"cell": {"a": 3.323}, "sites": [["Nb", "2a", 0, 0, 0]], "relaxed_in": "revPBE", "starting_structure": "a measured one from the Crystallography Open Database", "before_relaxation": {"space_group": "Im-3m", "cell": {"a": 3.306}, "sites": [["Nb", "2a", 0, 0, 0]]}}, "values": {"volume_Å3_per_atom": 18.34, "density_g_per_cm3": 8.41, "formation_energy_eV_per_atom": 0.0, "band_gap_eV": 0.0, "magnetic_order": "none"}, "measured": ["Measured at an unlisted temperature: a = 3.300 Å (Wyckoff, Crystal Structures, volume 1, 1963; COD 9008546). The relaxed volume is 2.1% larger.", "The calculation began from the structure of COD 1539041 (Roberge, Journal of the Less-Common Metals 40, 161, 1975)."], "notes_on_the_results": {"notes": ["Relaxed Nb: space group Im-3m, 1 atom in the primitive cell, 18.34 Å³ per atom, 8.41 g/cm³", "Neighbours: Nb has 14 Nb (8 at 2.88 and 6 at 3.32 Å).", "Formation energy: 0.000 eV per atom, from bcc Nb (space group Im-3m).", "Magnetism: no moments. No lower state came from starting with parallel or opposed spins.", "Band gap (revPBE): none, so it is a metal. The density of states at the Fermi level, averaged over about 0.1 eV, is 1.54 per eV per atom."]}, "run_times": {"this_calculation": ["revPBE single point, 7 runs: from 1 s (1 atom, 8×8×8 k-mesh, spin-polarised) to 4 s (2 atoms, 2,048 k-points, spin-polarised, light settings) on 4 vCPUs (AMD EPYC), summing to 14 s.", "revPBE relaxation, 2 runs (1 atom, 4 steps): 2 s (17×17×17 k-mesh) and 4 s (23×23×23 k-mesh) on 4 vCPUs (AMD EPYC).", "revPBE single point with band energies (1 atom, 14×14×14 k-mesh, bands at 376 k-points): 1 s on 4 vCPUs (AMD EPYC).", "Together these used 84 vCPU-seconds."]}}